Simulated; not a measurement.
{"formula": "BaCrN3", "space_group": "Cmcm", "property": "band gap", "method": {"name": "HSE06, without phonons or spin–orbit coupling", "program": "dft", "known_error": "In our tests HSE06 and r²SCAN disagreed on which magnets are half-metals, as on Co₂MnSi and Co₂FeSi, and we have no test of one spin's gap against measurement."}, "notes": ["HSE06 exaggerates a metal's splitting of the spins, and can make a half-metal of one that really has no such gap, or no moments.", "The calculation keeps the crystal's symmetry, so it could miss a gap that needs orbitals or charges to order, or atoms to pair.", "The remaining notes are on the crystal's structure and ground state.", "r²SCAN can give a metal moments that are too large, or that the real one lacks, and can choose the wrong order."], "caution": "The crystal's structure or ground state is in some doubt; see the notes after the results.", "structure": {"cell": {"a": 4.208, "b": 12.636, "c": 5.726}, "sites": [["Ba", "4c", 0, 0.3657, 0.25], ["Cr", "4c", 0, 0.0842, 0.25], ["N", "4a", 0, 0, 0], ["N", "8g", 0.1533, 0.671, 0.25]], "relaxed_in": "r²SCAN", "starting_structure": "a calculated one from the Open Quantum Materials Database"}, "values": {"band_gap_eV": 0.0, "gap_of_one_spin_eV": 1.37}, "ground_state": {"method": "r²SCAN", "program": "dft", "energy_above_hull_meV_per_atom": 61, "band_gap_eV": 0.0, "magnetic_order": "ferromagnetic", "kind_of_order_is_decided_in_this_method": false}, "notes_on_the_results": {"notes": ["The valence and conduction bands overlap, by at least 0.40 eV.", "It is a half-metal in HSE06: the minority spin has a gap of 1.37 eV, with the Fermi level about 0.3 eV above the gap's lower edge.", "In r²SCAN it isn't a half-metal.", "The remaining notes are on the crystal's structure and ground state.", "Another structure of this formula, one from Alexandria in space group P2_1/m, lies 11 meV per atom below the crystal.", "The magnetic order is undecided, since the lowest states are too close to rank with confidence.", "The ground state's bands, in r²SCAN, touch or overlap only slightly, and that functional can close a real gap."]}, "run_times": {"this_property": ["HSE06 single point with band energies, 2 runs (10 atoms, 135 k-points, bands at 15 k-points, spin-polarised): 62 to 63 s each on 16 vCPUs (Intel Xeon).", "PBEsol+U single point, 4 runs (10 atoms, 36 k-points, spin-polarised): 9 to 15 s each on 4 vCPUs (Intel Xeon), summing to 49 s.", "PBEsol+U search for the lowest filling of the orbitals (10 atoms, 36 k-points, spin-polarised, light settings): 13 s on 4 vCPUs (Intel Xeon).", "Together these used 37 vCPU-minutes."]}}